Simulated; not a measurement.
{"formula": "La4FeSb2Se10", "space_group": "Pbcm", "property": "the paramagnet's gap, local moments and mass enhancement, from its d electrons' repulsion", "method": {"name": "DFT+DMFT, starting from the crystal as relaxed in r²SCAN+rVV10", "program": "w2dynamics 1.1.5; Quantum ESPRESSO 7.5; TRIQS 4.0.2", "settings": {"double_counting": "following", "bands": "pbesol", "kelvin": 600, "anion_u": true}, "run_in": "PBEsol+DMFT at 600 K", "by_quantity": ["band gap: PBEsol+DMFT at 600 K, paramagnetic"], "in_general": "Dynamical mean-field theory solves open d shells' density–density repulsion by quantum Monte Carlo, without magnetic order, spin–orbit coupling or correlations between atoms. It starts from DFT, with a fixed U lowering anions' p levels. U is from linear response (±0.5 eV), and J 70% of the atom's. Gaps are mostly within 1 eV of measurement (Fe₂O₃'s is nearly doubled), γ within about threefold. Some Mott insulators stay metallic. This calculation starts from PBEsol's bands. In our tests its gaps on r²SCAN's and PBEsol's bands differed by up to about 0.8 eV, either way. On r²SCAN's its γ was lower in 9 of 10 metals, typically by 15%, and so further below measurement in 8. On r²SCAN's bands over a third of the high-spin oxides of Mn, Fe and Co didn't settle, and so got no values. On PBEsol's, the fluoride MnF₂'s gap is 2 to 4 eV too narrow. Quantum ESPRESSO gives the bands and U. TRIQS gives the orbitals and lattice sums, and w2dynamics the Monte Carlo, which TRIQS repeats. Our own scripts run the loop, fit the self-energy, and derive gaps, masses and γ.", "caveats": ["A broad band may give none, though it holds many states. The gap is found from a self-energy that is continued from imaginary frequencies, so gaps that differ by under about 0.4 eV may differ only by noise.", "Hund's coupling, the double counting and the use of a U on anions were chosen here to suit measured gaps, masses and heat capacities, perhaps including this crystal's."]}, "values": {"paramagnet's_state_by_DMFT_(insulator_semimetal_bad_metal_damped_metal_or_Fermi_liquid)": "insulator", "paramagnet's_gap_by_DMFT_in_eV": 0.4, "magnetic_ions'_share_of_the_states_at_the_poorer_edge_of_the_gap_by_DMFT_taken_as_0_if_there_is_no_gap_or_a_wide_band_sets_it_in_%": 8, "mass_enhancement_by_DMFT": null, "electronic_heat_capacity_coefficient_γ_by_DMFT_per_formula_unit_in_mJ/(mol_K²)": null, "paramagnet's_largest_lasting_local_moment_along_one_axis_by_DMFT_in_μB": 3.7, "largest_instantaneous_local_moment_along_one_axis_by_DMFT_in_μB": 3.79}, "structure": {"cell": {"a": 15.621, "b": 7.931, "c": 13.853}, "sites": [["La", "4c", 0.1245, 0.25, 0], ["La", "4c", 0.6253, 0.25, 0], ["La", "4d", 0.1891, 0.6245, 0.25], ["La", "4d", 0.4348, 0.3699, 0.25], ["Fe", "4c", 0.3777, 0.25, 0], ["Sb", "4d", 0.0343, 0.9519, 0.25], ["Sb", "4d", 0.2841, 0.048, 0.25], ["Se", "4d", 0.1258, 0.2404, 0.25], ["Se", "4d", 0.3745, 0.7575, 0.25], ["Se", "8e", 0.045, 0.5806, 0.1016], ["Se", "8e", 0.2065, 0.5874, 0.602], ["Se", "8e", 0.2895, 0.077, 0.6023], ["Se", "8e", 0.4642, 0.0814, 0.1055]], "relaxed_in": "r²SCAN+rVV10", "starting_structure": "a measured one from the Crystallography Open Database"}, "notes_on_the_results": {"notes": ["The paramagnet is an insulator, with a gap of 0.4 eV, where the bands have none. In their nearest 0.5 eV, the main bodies of states are 70% Fe d on the filled side and 8% Fe d on the empty one.", "Fe's d shell holds 6.09 electrons with its share of the bonds (6.83 in the bands), and that number fluctuates by ±0.52. Electrons in each orbital, lowest level first (x lies along a, and z at right angles to a and b): e (dz²) 1.30; e (dx²−y²) 1.06; t₂ (dxy) 1.25; t₂ (dyz) 1.24; t₂ (dxz) 1.23.", "Fe's moment is 3.79 μB at any instant, as a root mean square along one axis, and 3.74 μB of that lasts rather than being screened. Its d states peak at about −1.6, −0.3 and +1.5 eV from the middle of the gap. Peaks that lie over 1 eV away are rough, and may merge. A broad band may give none, though it holds many states. The gap is found from a self-energy that is continued from imaginary frequencies, so gaps that differ by under about 0.4 eV may differ only by noise."]}, "run_times": {"this_calculation": ["Quantum ESPRESSO, DFPT@PBEsol linear-response Hubbard U with its ground state (68 atoms, 1 perturbed atom, coarse k- and q-meshes): 94 min on 16 vCPUs (AMD EPYC)."]}}